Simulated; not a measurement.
{"formula": "NaInTe2", "space_group": "I4/mcm", "property": "relaxed structure and ground state", "method": {"name": "r²SCAN", "program": "ABINIT 10.8.3", "in_general": "The crystal is relaxed with density functional theory in ABINIT, a plane-wave PAW code, using r²SCAN, a meta-GGA functional, with spin. DFT starts from a learned potential's guess (PET-MAD or PET-OMat) where that lies near the starting structure, and from the starting structure too where the guess goes far. A few collinear magnetic orders are tried wherever a moment survives, and the relaxation keeps the starting symmetry unless such an order lowers it. All this is at 0 K, for perfectly ordered crystals, without zero-point energy, spin–orbit coupling, a Hubbard U or long-range dispersion forces. ABINIT's PAW files are the JTH set, which was made with PBE.", "caveats": ["Spin–orbit coupling, which is left out, may narrow this gap. In our tests on 257 tellurides, pooled over methods from PBE and r²SCAN to hybrids and G₀W₀, it took 0.2 eV off the gap in the median, and up to 0.6."]}, "structure": {"cell": {"a": 8.386, "c": 7.247}, "sites": [["Na", "4a", 0, 0, 0.25], ["In", "4b", 0, 0.5, 0.25], ["Te", "8h", 0.183, 0.683, 0]], "relaxed_in": "r²SCAN", "starting_structure": "a measured one from the Crystallography Open Database", "before_relaxation": {"space_group": "I4/mcm", "cell": {"a": 8.33, "c": 7.27}, "sites": [["Na", "4a", 0, 0, 0.25], ["In", "4b", 0, 0.5, 0.25], ["Te", "8h", 0.18, 0.68, 0]]}}, "values": {"volume_Å3_per_atom": 31.85, "density_g_per_cm3": 5.12, "formation_energy_eV_per_atom": -0.745, "band_gap_eV": 1.0, "least_direct_gap_eV": 1.14, "magnetic_order": "none"}, "measured": ["Measured at an unlisted temperature: a = 8.330 Å and c = 7.270 Å (Zeitschrift für Naturforschung B 27, 1308, 1972; COD 7222839). The relaxed volume is 1.0% larger. In the measured cell, the relaxed fractional coordinates put every atom within 0.04 Å of its measured place."], "notes_on_the_results": {"notes": ["Relaxed NaInTe₂: space group I4/mcm, 8 atoms in the primitive cell, 31.85 Å³ per atom, 5.12 g/cm³", "Neighbours: Na has 8 Te at 3.56 Å. In has 4 Te at 2.83 Å [InTe₄ tetrahedron, angles 100 to 114°]. Te has 2 In at 2.83 Å (80° apart) and 4 Na at 3.56 Å. The shortest Na–Na distance is 3.62 Å and In–In 3.62 Å.", "Formation energy: −0.745 eV per atom, from bcc Na (space group Im-3m), fcc In (space group Fm-3m) and trigonal Te (space group P3_121).", "Magnetism: no moments survive from a start with parallel spins.", "Band gap (r²SCAN): 1.00 eV, indirect, from a point near k = (0.22, 0.22, 0) to the zone-boundary point k = (1, 0, 0). The least direct gap is 1.14 eV, at the zone-boundary point k = (1, 0, 0). Spin–orbit coupling, which is left out, may narrow this gap. In our tests on 257 tellurides, pooled over methods from PBE and r²SCAN to hybrids and G₀W₀, it took 0.2 eV off the gap in the median, and up to 0.6. Here k is in the reciprocal axes of the conventional cell."]}, "run_times": {"this_calculation": ["ABINIT, r²SCAN single point (8 atoms, 3×3×3 k-mesh, spin-polarised, light settings): 2.2 min on 16 vCPUs (AMD EPYC).", "The learned potential PET-OMat, finite-difference Hessian to precondition DFT's relaxation, 2 runs (8 atoms): 7 to 10 s each on 4 vCPUs.", "ABINIT, r²SCAN relaxation, 2 runs (8 atoms): 4.4 min (72 k-points, 3 steps) and 4.5 min (3×3×3 k-mesh, 4 steps) on 16 vCPUs (AMD EPYC).", "ABINIT, r²SCAN single point with band energies (8 atoms, 32 k-points, bands at 56 k-points): 3.3 min on 16 vCPUs (Intel Xeon).", "Together these used 3.9 vCPU-hours."]}}